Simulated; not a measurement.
{"formula": "HgSe", "space_group": "F-43m", "property": "the optical frequencies, with the atoms that move in each", "method": {"name": "lattice dynamics at Γ, starting from the crystal as relaxed in r²SCAN", "program": "our DFT code", "run_in": "r²SCAN", "as_run": ["Our DFT code calculated the vibrations at Γ by perturbation theory in r²SCAN, for the relaxed crystal."], "in_general": "The harmonic frequencies at the zone centre of the primitive cell are calculated in the ground state's own method and magnetic order, for a metal or an insulator. They leave out the longitudinal shift, anharmonicity and the rest of the zone, so they can't show that a crystal is stable. Against 15 or more crystals' measurements, r²SCAN's and HSE06's highest frequency was typically 2 or 3% off, more if soft. Our DFT code gives the force constants, or VASP the forces on displaced atoms, from which our own scripts take them. The scripts impose the crystal's symmetry and the acoustic sum rule, and find the modes."}, "notes": ["Our DFT code calculated the vibrations at Γ by perturbation theory in r²SCAN, for the relaxed crystal."], "structure": {"cell": {"a": 6.183}, "sites": [["Hg", "4a", 0, 0, 0], ["Se", "4c", 0.25, 0.25, 0.25]], "relaxed_in": "r²SCAN", "starting_structure": "a measured one from the Crystallography Open Database"}, "values": {"lowest_optical_vibration_at_Γ_in_cm⁻¹": 115, "highest_vibration_at_Γ_without_the_longitudinal_shift_in_cm⁻¹": 115}, "notes_on_the_results": {"notes": ["Optical vibrations at Γ in cm⁻¹: 115 (×3). Its kinetic energy is 72% Se and 28% Hg.", "Each element's frequency in cm⁻¹, if one of its atoms moved in every primitive cell, all in step, with the other atoms held, as a root mean square over sites and directions: Hg 61 and Se 98. The root mean square of all the frequencies at Γ, with the three acoustic ones as zero, is 82 cm⁻¹."]}, "run_times": {"this_calculation": ["Our DFT code, r²SCAN DFPT Γ-point phonons with their ground state (2 atoms, 15×15×15 k-mesh): 35 s on 16 vCPUs (Intel Xeon)."]}}